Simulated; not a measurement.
{"material": "amorphous Dy₀.₆Al₀.₄O₀.₉₁N₀.₃₉ on monolayer MoSe₂", "family": "amorphous insulators on monolayer channels", "design": {"channel": "MoSe2", "host": "Dy", "guest": "Al", "share": 0.4, "nitrogen": 0.3}, "what": "one periodic stack of amorphous Dy₀.₆Al₀.₄O₀.₉₁N₀.₃₉ and monolayer MoSe₂, with two interfaces", "formula": "Al23Dy34Mo12H8N23O55Se24", "method": "A stack is periodic, with one perfect trigonal prismatic sheet of 12 formula units between the two faces of a film of the insulator. The film was melted and quenched alone by the learned potential PET-MAD, with every mass set to 25 u, and four hydrogens on each face, which extra anions balance (two H₂O in an oxide). Restraints kept it within 21 Å, the anions apart, and each hydrogen on an anion near its face. That potential, with D3's dispersion, laid the sheet on the film and set the stack's height. Then r²SCAN+rVV10 relaxed its atoms for up to about eight steps at Γ, and r²SCAN at one other k-point lined up the sheet and the film's middle by the potentials at their atoms. The insulator's edges are medians over 6 cells of the glass alone, which PET-MAD quenched and r²SCAN relaxed. They are from PBE0 with 1/ε∞ of exact exchange, in one snapshot of PET-MAD's zero-point and 300 K vibrations. The sheet is cut from the 2H crystal, as r²SCAN+rVV10 relaxes that. Its edges are the free sheet's in HSE06, each moved as spin–orbit coupling moves r²SCAN's. The code is our DFT code, but for the crystal, the spin–orbit shifts and the glass's ε∞, which are VASP's.", "check_against_measurements": {"summary": "This method failed its check, against 20 barriers for holes by photoemission on MoS₂ and WS₂ of one or more layers. A change of insulator was 1.31 eV off (root mean square), where 0.5 was allowed and predicting no change gives 1.28. The values were 1.0 eV off, and the worst, one each of TiO₂ and ZnO, 2.5 eV. Three changes of channel on silica were 0.95 eV off, against 0.57. Six conduction edges by internal photoemission were from 0.4 eV too low to 1.4 eV too high. These figures are from before hydrogen was tethered to the anions in the melt. The channel's gap, which the barrier for electrons subtracts, is unchecked, as are the density, the permittivity and the bonds.", "properties": {}}, "known_limit": "Where our DFT code holds a lanthanide's 4f shell in the core, it uses pslibrary's PAW files with an added f projector. That projector was set by agreement with VASP, so a repeat in VASP isn't wholly independent.", "caveats": ["The barriers rest on the dipoles of the film's faces, which the potential and the assumed amount of hydrogen set, and the standard errors leave that out. The potential feels no long-range field, and nothing keeps a film unpolarised. So a stack's barriers are for the film's middle, between faces whose own can differ by 2 eV. An insulator that is grown on a sheet may meet it quite differently, and its screening of the sheet's gap isn't included.", "A stack has a gap if r²SCAN gives it over 0.3 eV at its one k-point. The others are averaged in, and the mean is unsound if they are the majority.", "The learned potential treated Dy as Y. DFT has Dy with its 4f shell in the core, so the edges leave out any 4f levels.", "By our own rule, a cell is partly crystallised if its cations' strongest Bragg peak is over half a perfect crystal's. Glassy ones have 0.15 to 0.4 of it, and some lie between.", "The hybrid's gaps of these glasses can miss those of real films by about 2 eV either way. Silica's is 9.9 eV against a measured 8.9 (Afanas'ev and Stesmans, 2000).", "The quick quench leaves defects in some films, such as molecules of water, or silicon with under four anions."], "this_stack": {"electron_barrier_ev": 2.624, "hole_barrier_ev": -0.319, "r2scan_gap_at_one_k_point_ev": 0.135}, "mean_of_all_stacks": {"electron_barrier_ev": 2.353, "hole_barrier_ev": -0.049, "percent_with_a_gap": 68.75}, "partly_crystallised": false, "strongest_bragg_peak_of_the_cations": 0.207, "closest_pair_across_without_hydrogen": {"atoms": "Se–O", "angstrom": 3.19}, "hydrogens_on_no_anion": 0, "oxygens_with_two_or_more_hydrogens": 0, "quench_ps": 13.8, "structure_from_learned_potential": {"lattice_angstrom": [[11.46, 0.0, 0.0], [-5.73, 9.924, 0.0], [0.0, 0.0, 27.087]], "sites_fractional": [["Mo", 0.1838, 0.6634, 0.0565], ["Se", 0.8525, 0.3309, 0.9946], ["Se", 0.8484, 0.3287, 0.117], ["Mo", 0.3499, 0.9953, 0.0553], ["Se", 0.0168, 0.6632, 0.9955], ["Se", 0.0159, 0.6637, 0.1168], ["Mo", 0.184, 0.1618, 0.0563], ["Se", 0.8501, 0.8294, 0.9934], ["Se", 0.8477, 0.8292, 0.1145], ["Mo", 0.3528, 0.4957, 0.0567], ["Se", 0.0196, 0.1637, 0.9954], ["Se", 0.015, 0.16, 0.1171], ["Mo", 0.5168, 0.8287, 0.0546], ["Se", 0.1856, 0.4942, 0.998], ["Se", 0.1837, 0.4958, 0.1175], ["Mo", 0.5171, 0.3291, 0.0554], ["Se", 0.1843, 0.997, 0.994], ["Se", 0.1829, 0.9944, 0.1168], ["Mo", 0.6821, 0.6621, 0.0543], ["Se", 0.35, 0.3285, 0.9949], ["Se", 0.3511, 0.3283, 0.1175], ["Mo", 0.8494, 0.9962, 0.0545], ["Se", 0.5146, 0.6605, 0.9935], ["Se", 0.5188, 0.6647, 0.1166], ["Mo", 0.6837, 0.1626, 0.0549], ["Se", 0.3483, 0.8276, 0.9943], ["Se", 0.3517, 0.83, 0.1165], ["Mo", 0.8499, 0.4961, 0.0557], ["Se", 0.5164, 0.1624, 0.9941], ["Se", 0.5172, 0.1622, 0.1161], ["Mo", 0.0167, 0.8304, 0.0551], ["Se", 0.6839, 0.4947, 0.9939], ["Se", 0.6834, 0.4972, 0.1162], ["Mo", 0.0158, 0.3276, 0.0568], ["Se", 0.6832, 0.9964, 0.9932], ["Se", 0.6831, 0.9957, 0.1157], ["Al", 0.8703, 0.5334, 0.6494], ["Dy", 0.4423, 0.6516, 0.5496], ["Al", 0.8677, 0.7947, 0.5812], ["O", 0.2452, 0.6186, 0.5447], ["Al", 0.82, 0.766, 0.4074], ["Dy", 0.3822, 0.3106, 0.5158], ["Dy", 0.1395, 0.9587, 0.6373], ["Dy", 0.8195, 0.0314, 0.3422], ["Dy", 0.0739, 0.6513, 0.5616], ["O", 0.7817, 0.1597, 0.6147], ["O", 0.1073, 0.2648, 0.5922], ["O", 0.8513, 0.8423, 0.4637], ["Dy", 0.8047, 0.7478, 0.7043], ["Al", 0.0195, 0.183, 0.8406], ["Dy", 0.3601, 0.1964, 0.8498], ["O", 0.7109, 0.5873, 0.4142], ["N", 0.0574, 0.7027, 0.8033], ["O", 0.3265, 0.7863, 0.7613], ["N", 0.6999, 0.258, 0.4507], ["Dy", 0.6405, 0.4976, 0.338], ["O", 0.7002, 0.7962, 0.3719], ["Al", 0.5649, 0.748, 0.3288], ["O", 0.0207, 0.527, 0.6411], ["O", 0.3105, 0.9211, 0.3997], ["N", 0.9354, 0.2303, 0.706], ["O", 0.9758, 0.7953, 0.377], ["O", 0.3068, 0.0012, 0.8217], ["N", 0.5686, 0.8629, 0.5918], ["O", 0.0195, 0.8963, 0.711], ["O", 0.5361, 0.407, 0.8778], ["O", 0.9931, 0.4727, 0.4216], ["Al", 0.6865, 0.0317, 0.5655], ["Al", 0.727, 0.8424, 0.5003], ["N", 0.5528, 0.763, 0.4759], ["N", 0.6314, 0.9475, 0.7876], ["Al", 0.8237, 0.8185, 0.2696], ["Dy", 0.5171, 0.0445, 0.8081], ["O", 0.4422, 0.3588, 0.391], ["O", 0.628, 0.6526, 0.6475], ["Dy", 0.8236, 0.4755, 0.4746], ["Dy", 0.5989, 0.3457, 0.7281], ["O", 0.1818, 0.1162, 0.3615], ["O", 0.7997, 0.4537, 0.3358], ["O", 0.667, 0.0347, 0.3931], ["N", 0.8008, 0.0247, 0.5204], ["Dy", 0.1944, 0.9542, 0.5112], ["Al", 0.7575, 0.9039, 0.8083], ["O", 0.4655, 0.4291, 0.7005], ["O", 0.5543, 0.1927, 0.8623], ["N", 0.3797, 0.6418, 0.6727], ["O", 0.7051, 0.7998, 0.8657], ["Al", 0.0323, 0.4129, 0.3657], ["Dy", 0.5811, 0.585, 0.8349], ["Dy", 0.3517, 0.9285, 0.321], ["N", 0.8849, 0.6562, 0.6048], ["O", 0.6777, 0.8821, 0.6953], ["N", 0.4312, 0.5753, 0.3468], ["O", 0.945, 0.9588, 0.305], ["Dy", 0.5065, 0.5779, 0.4306], ["Al", 0.3169, 0.2858, 0.7229], ["O", 0.2905, 0.6599, 0.4217], ["O", 0.7154, 0.3782, 0.6341], ["O", 0.848, 0.8848, 0.6313], ["Dy", 0.8278, 0.1553, 0.4562], ["O", 0.0788, 0.5137, 0.7441], ["O", 0.9219, 0.2099, 0.8914], ["Dy", 0.9805, 0.318, 0.6311], ["O", 0.1491, 0.3486, 0.3833], ["O", 0.8177, 0.5534, 0.709], ["N", 0.1306, 0.5815, 0.3327], ["O", 0.0471, 0.26, 0.4749], ["N", 0.0563, 0.3633, 0.821], ["O", 0.2353, 0.8792, 0.578], ["N", 0.9341, 0.0354, 0.8025], ["O", 0.8919, 0.2575, 0.3445], ["Dy", 0.969, 0.6447, 0.304], ["Dy", 0.208, 0.6605, 0.69], ["O", 0.786, 0.6638, 0.2962], ["Dy", 0.4993, 0.7454, 0.7481], ["N", 0.3823, 0.5661, 0.8132], ["O", 0.4076, 0.1243, 0.483], ["Al", 0.961, 0.3799, 0.8731], ["N", 0.0972, 0.5462, 0.896], ["Dy", 0.6486, 0.512, 0.5858], ["Dy", 0.3594, 0.1419, 0.4069], ["Al", 0.3022, 0.6302, 0.357], ["N", 0.4118, 0.4348, 0.5959], ["Dy", 0.1787, 0.8808, 0.7623], ["O", 0.9151, 0.8056, 0.2204], ["N", 0.4868, 0.1459, 0.335], ["Al", 0.6579, 0.3654, 0.855], ["N", 0.6077, 0.388, 0.5189], ["Al", 0.4495, 0.5349, 0.6562], ["O", 0.5538, 0.1063, 0.6641], ["O", 0.3535, 0.4736, 0.4868], ["Dy", 0.4216, 0.9296, 0.6176], ["O", 0.6787, 0.4631, 0.7984], ["Dy", 0.2026, 0.6286, 0.8163], ["Dy", 0.7141, 0.0878, 0.7143], ["N", 0.6744, 0.8438, 0.2761], ["Dy", 0.8966, 0.5193, 0.7817], ["Dy", 0.1486, 0.4825, 0.4813], ["Al", 0.6538, 0.209, 0.615], ["Dy", 0.3074, 0.3497, 0.3346], ["Dy", 0.1189, 0.7164, 0.4133], ["O", 0.9573, 0.4496, 0.5257], ["O", 0.1971, 0.2499, 0.8558], ["Dy", 0.0255, 0.0957, 0.7251], ["O", 0.189, 0.1406, 0.4627], ["Al", 0.5798, 0.2147, 0.5042], ["O", 0.1453, 0.8697, 0.3051], ["O", 0.0188, 0.9243, 0.5573], ["Al", 0.2433, 0.3913, 0.8139], ["Dy", 0.7017, 0.2447, 0.3683], ["Dy", 0.0294, 0.1138, 0.534], ["O", 0.8286, 0.4071, 0.8586], ["O", 0.6985, 0.7393, 0.7741], ["O", 0.4439, 0.8068, 0.3426], ["O", 0.2434, 0.867, 0.6766], ["N", 0.0739, 0.7358, 0.4866], ["O", 0.4024, 0.2426, 0.7688], ["O", 0.9357, 0.0762, 0.4058], ["O", 0.6561, 0.2112, 0.7592], ["Dy", 0.483, 0.8726, 0.4292], ["Al", 0.0693, 0.9486, 0.339], ["Al", 0.6673, 0.8256, 0.6345], ["Al", 0.1002, 0.1941, 0.4215], ["O", 0.4684, 0.3744, 0.2813], ["O", 0.2474, 0.1487, 0.5665], ["N", 0.224, 0.1675, 0.6713], ["Al", 0.259, 0.2665, 0.6138], ["N", 0.1885, 0.3058, 0.7534], ["N", 0.5785, 0.1129, 0.5578], ["O", 0.7098, 0.7227, 0.5494], ["Al", 0.0534, 0.35, 0.7513], ["H", 0.9786, 0.8831, 0.2018], ["H", 0.4829, 0.3909, 0.2464], ["H", 0.6316, 0.853, 0.2446], ["H", 0.4825, 0.207, 0.308], ["H", 0.865, 0.1516, 0.9173], ["H", 0.1675, 0.5429, 0.918], ["H", 0.0683, 0.6062, 0.9133], ["H", 0.7098, 0.8349, 0.8982]]}, "structure_after_r2scan": {"lattice_angstrom": [[11.46, 0.0, 0.0], [-5.73, 9.924, 0.0], [0.0, 0.0, 27.087]], "sites_fractional": [["Mo", 0.2376, 0.7024, 0.0658], ["Se", 0.9039, 0.3692, 0.0043], ["Se", 0.9035, 0.3685, 0.1267], ["Mo", 0.4043, 0.0357, 0.0654], ["Se", 0.071, 0.7029, 0.0046], ["Se", 0.0706, 0.7025, 0.127], ["Mo", 0.2378, 0.2027, 0.0657], ["Se", 0.9044, 0.8691, 0.0036], ["Se", 0.9038, 0.8709, 0.1259], ["Mo", 0.4053, 0.5353, 0.066], ["Se", 0.0726, 0.2034, 0.0039], ["Se", 0.0702, 0.2018, 0.1267], ["Mo", 0.5706, 0.8685, 0.0652], ["Se", 0.2393, 0.5355, 0.0053], ["Se", 0.2375, 0.5352, 0.1271], ["Mo", 0.5711, 0.3689, 0.0654], ["Se", 0.2378, 0.0363, 0.0041], ["Se", 0.2376, 0.0356, 0.1269], ["Mo", 0.7378, 0.7023, 0.0652], ["Se", 0.4044, 0.3688, 0.0041], ["Se", 0.4049, 0.3686, 0.1272], ["Mo", 0.9046, 0.0366, 0.0647], ["Se", 0.5707, 0.7014, 0.004], ["Se", 0.5719, 0.7029, 0.1268], ["Mo", 0.7368, 0.2022, 0.0652], ["Se", 0.4035, 0.8685, 0.0041], ["Se", 0.4048, 0.8691, 0.1268], ["Mo", 0.9039, 0.5357, 0.0656], ["Se", 0.5703, 0.2024, 0.0037], ["Se", 0.5709, 0.2022, 0.1268], ["Mo", 0.0708, 0.8695, 0.0655], ["Se", 0.7375, 0.5353, 0.0038], ["Se", 0.7375, 0.536, 0.1269], ["Mo", 0.0706, 0.3685, 0.0656], ["Se", 0.7369, 0.0355, 0.0036], ["Se", 0.7377, 0.0356, 0.1263], ["Al", 0.8611, 0.5276, 0.6457], ["Dy", 0.4283, 0.6421, 0.5471], ["Al", 0.8548, 0.7872, 0.5779], ["O", 0.2306, 0.607, 0.5422], ["Al", 0.7915, 0.7497, 0.4015], ["Dy", 0.3697, 0.3038, 0.5136], ["Dy", 0.1244, 0.9472, 0.6345], ["Dy", 0.8011, 0.0221, 0.3388], ["Dy", 0.0646, 0.6456, 0.5586], ["O", 0.771, 0.1523, 0.6133], ["O", 0.0955, 0.2556, 0.59], ["O", 0.8277, 0.8242, 0.4581], ["Dy", 0.7929, 0.7369, 0.7014], ["Al", 0.0138, 0.1773, 0.84], ["Dy", 0.3503, 0.1872, 0.8421], ["O", 0.6766, 0.5732, 0.4085], ["N", 0.0433, 0.683, 0.799], ["O", 0.3168, 0.7802, 0.7589], ["N", 0.6863, 0.2477, 0.4496], ["Dy", 0.6069, 0.4646, 0.3371], ["O", 0.6794, 0.7941, 0.3675], ["Al", 0.5455, 0.7363, 0.3231], ["O", 0.0108, 0.5208, 0.6391], ["O", 0.2953, 0.9131, 0.3968], ["N", 0.9332, 0.2238, 0.7035], ["O", 0.9513, 0.7786, 0.3721], ["O", 0.2876, 0.9869, 0.8188], ["N", 0.5548, 0.8547, 0.591], ["O", 0.0074, 0.8858, 0.7086], ["O", 0.5319, 0.397, 0.8738], ["O", 0.9765, 0.4666, 0.4189], ["Al", 0.6734, 0.0214, 0.5638], ["Al", 0.7101, 0.8297, 0.4966], ["N", 0.5343, 0.7548, 0.4735], ["N", 0.6197, 0.9414, 0.7853], ["Al", 0.7996, 0.7958, 0.2703], ["Dy", 0.5, 0.0393, 0.7964], ["O", 0.4115, 0.3473, 0.3893], ["O", 0.6152, 0.6438, 0.6455], ["Dy", 0.8099, 0.4647, 0.4736], ["Dy", 0.5953, 0.338, 0.7205], ["O", 0.1589, 0.1056, 0.3608], ["O", 0.7809, 0.4415, 0.3338], ["O", 0.6494, 0.0259, 0.3895], ["N", 0.7864, 0.012, 0.5184], ["Dy", 0.1825, 0.9473, 0.5089], ["Al", 0.7468, 0.8974, 0.8059], ["O", 0.4558, 0.4186, 0.6983], ["O", 0.5411, 0.1787, 0.8547], ["N", 0.3678, 0.6301, 0.6722], ["O", 0.6958, 0.7914, 0.8629], ["Al", 0.0139, 0.4059, 0.3625], ["Dy", 0.5776, 0.5772, 0.831], ["Dy", 0.3389, 0.9276, 0.3188], ["N", 0.8751, 0.6505, 0.6017], ["O", 0.6702, 0.8744, 0.6938], ["N", 0.4094, 0.5649, 0.3411], ["O", 0.9249, 0.9427, 0.3014], ["Dy", 0.4778, 0.5678, 0.4257], ["Al", 0.3097, 0.2721, 0.72], ["O", 0.2766, 0.6498, 0.4166], ["O", 0.7046, 0.3718, 0.6314], ["O", 0.836, 0.8752, 0.6286], ["Dy", 0.8094, 0.1392, 0.4536], ["O", 0.079, 0.5038, 0.7419], ["O", 0.925, 0.2095, 0.8937], ["Dy", 0.9708, 0.3119, 0.6282], ["O", 0.1291, 0.3406, 0.3821], ["O", 0.8097, 0.5446, 0.7057], ["N", 0.1103, 0.5734, 0.3294], ["O", 0.0277, 0.2499, 0.472], ["N", 0.0514, 0.3577, 0.8194], ["O", 0.2243, 0.8724, 0.5755], ["N", 0.9235, 0.0309, 0.8015], ["O", 0.8764, 0.2481, 0.3417], ["Dy", 0.9403, 0.6355, 0.3027], ["Dy", 0.1983, 0.6532, 0.6877], ["O", 0.7438, 0.6421, 0.2998], ["Dy", 0.4894, 0.7366, 0.7463], ["N", 0.3781, 0.5584, 0.8109], ["O", 0.3933, 0.1187, 0.4813], ["Al", 0.9551, 0.3736, 0.8709], ["N", 0.0861, 0.5381, 0.8978], ["Dy", 0.6365, 0.5048, 0.5831], ["Dy", 0.339, 0.1336, 0.4056], ["Al", 0.2833, 0.623, 0.3508], ["N", 0.3999, 0.4255, 0.5935], ["Dy", 0.1622, 0.8656, 0.7594], ["O", 0.9079, 0.755, 0.2327], ["N", 0.4734, 0.1472, 0.335], ["Al", 0.6483, 0.3519, 0.8488], ["N", 0.5957, 0.3793, 0.5174], ["Al", 0.4381, 0.524, 0.6542], ["O", 0.5457, 0.104, 0.6632], ["O", 0.3356, 0.4638, 0.485], ["Dy", 0.4107, 0.9263, 0.6161], ["O", 0.6706, 0.4519, 0.7931], ["Dy", 0.1947, 0.6219, 0.8144], ["Dy", 0.7108, 0.0827, 0.7105], ["N", 0.6569, 0.8305, 0.2701], ["Dy", 0.8854, 0.4968, 0.7762], ["Dy", 0.1331, 0.4743, 0.4776], ["Al", 0.6439, 0.2026, 0.6126], ["Dy", 0.2813, 0.3399, 0.3315], ["Dy", 0.1031, 0.7074, 0.4093], ["O", 0.9452, 0.4423, 0.5236], ["O", 0.1905, 0.2435, 0.8559], ["Dy", 0.0172, 0.0854, 0.7236], ["O", 0.1712, 0.1321, 0.461], ["Al", 0.5657, 0.2054, 0.5027], ["O", 0.1343, 0.8686, 0.3037], ["O", 0.0057, 0.9155, 0.5537], ["Al", 0.2384, 0.3845, 0.8133], ["Dy", 0.6881, 0.2351, 0.3675], ["Dy", 0.0184, 0.1073, 0.5309], ["O", 0.8187, 0.3936, 0.8557], ["O", 0.6908, 0.7338, 0.7714], ["O", 0.4264, 0.7994, 0.3373], ["O", 0.2324, 0.8602, 0.6744], ["N", 0.0665, 0.7282, 0.4837], ["O", 0.3995, 0.2225, 0.7622], ["O", 0.9171, 0.0648, 0.4025], ["O", 0.663, 0.214, 0.7549], ["Dy", 0.4654, 0.8619, 0.4248], ["Al", 0.0505, 0.9388, 0.337], ["Al", 0.6554, 0.8172, 0.6328], ["Al", 0.0818, 0.1837, 0.4187], ["O", 0.4337, 0.3512, 0.2778], ["O", 0.234, 0.1398, 0.5639], ["N", 0.2125, 0.1567, 0.6686], ["Al", 0.2464, 0.2563, 0.6113], ["N", 0.1839, 0.2911, 0.754], ["N", 0.5654, 0.1037, 0.5565], ["O", 0.6962, 0.7126, 0.5465], ["Al", 0.0521, 0.3407, 0.7494], ["H", 0.9906, 0.8302, 0.2208], ["H", 0.4539, 0.3728, 0.2435], ["H", 0.618, 0.8436, 0.2383], ["H", 0.46, 0.1963, 0.3057], ["H", 0.8502, 0.1451, 0.9132], ["H", 0.1541, 0.5413, 0.9225], ["H", 0.0522, 0.5989, 0.9106], ["H", 0.6978, 0.8286, 0.8947]]}, "definitions": "The barrier for holes is the channel's valence edge less the insulator's, and that for electrons is the insulator's conduction edge less the channel's. By our own rule, the glass's valence edge passes over one filled level for every 20 anions, which in oxides usually puts it 0.2 to 0.7 eV under the highest, and with nitrogen can put it further. Its conduction edge passes over up to as many empty levels that are spread over fewer than ten atoms.", "run_times": ["r²SCAN and HSE06 on the channel in our DFT code, 2 runs (3 to 12 atoms): 10 to 58 s each on 16 vCPUs (AMD EPYC).", "melt, quench and vibrations of the glass with PET-MAD, 6 runs (108 atoms): 2,510 to 3,052 s each on 4 vCPUs (AMD EPYC).", "r²SCAN relaxation of the glass in our DFT code, 6 runs (108 atoms): 122 to 283 s each on 16 vCPUs (AMD EPYC).", "levels of the glass in our DFT code, once with HSE06 and twice with dielectric-dependent PBE0, 6 runs (108 atoms): 215 to 711 s each on 16 vCPUs (AMD EPYC, Intel Xeon).", "melt and quench of the film with PET-MAD, 16 runs (143 atoms): 2,087 to 2,747 s each on 4 vCPUs (AMD EPYC).", "relaxation of the sheet on the film with PET-MAD and D3, 16 runs (179 atoms): 453 to 645 s each on 4 vCPUs (AMD EPYC).", "r²SCAN+rVV10 relaxation of the stack in our DFT code, 16 runs (179 atoms): 103 to 230 s each on 16 vCPUs (AMD EPYC, Intel Xeon)."]}